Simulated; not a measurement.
{"formula": "(NH4)3P3O6N3H3·H2O", "space_group": "P2_1", "property": "effective masses", "method": {"name": "r²SCAN+rVV10 without spin–orbit coupling or phonons, as the bare bands' conductivity masses, averaged over each edge's carriers at 300 K", "program": "The DFT code and BoltzTraP2 26.3.1"}, "notes": ["A carrier's mass is the harmonic mean over directions.", "The distance to the next band is the least at one k-point, among the states within 0.1 eV of the edge.", "A density-of-states mass gives the effective density of states at 300 K, and can lie under the conductivity mass where a band isn't parabolic.", "Values are capped at 50 mₑ. A heavier mass is only rough, and the interpolation's noise can make it far too light.", "The remaining notes are on the crystal's structure and ground state.", "In a crystal of molecules, the gap in r²SCAN+rVV10 was typically 35 to 45% narrower than by G₀W₀ in our tests."], "caution": "Some of these results are doubtful; see the notes after them.", "structure": {"cell": {"a": 6.512, "b": 12.856, "c": 6.899, "beta": 103.13}, "sites": [["P", "2a", 0.019, -0.0056, 0.2151], ["P", "2a", 0.1107, 0.8593, 0.5804], ["P", "2a", 0.2557, 0.5, 0.5041], ["O", "2a", 0.0013, 0.258, 0.4866], ["O", "2a", 0.1179, 0.4278, 0.9438], ["O", "2a", 0.1596, 0.0713, 0.1413], ["O", "2a", 0.3108, 0.849, 0.7408], ["O", "2a", 0.3427, 0.5799, 0.3869], ["O", "2a", 0.4034, 0.4196, 0.6186], ["O", "2a", 0.4777, 0.7587, 0.1079], ["N", "2a", 0.0398, 0.7248, 0.1273], ["N", "2a", 0.0523, 0.4425, 0.3451], ["N", "2a", 0.1394, 0.5602, 0.6684], ["N", "2a", 0.1731, 0.9203, 0.3876], ["N", "2a", 0.3932, 0.2199, 0.395], ["N", "2a", 0.4799, 0.027, 0.9409], ["H", "2a", 0.0312, 0.2947, 0.9246], ["H", "2a", 0.0284, 0.163, 0.9595], ["H", "2a", 0.0241, 0.7183, 0.2728], ["H", "2a", 0.0679, 0.4368, 0.2005], ["H", "2a", 0.0798, 0.6319, 0.616], ["H", "2a", 0.1989, 0.7291, 0.1306], ["H", "2a", 0.3334, 0.9249, 0.3929], ["H", "2a", 0.3114, 0.1713, 0.285], ["H", "2a", 0.2836, 0.2547, 0.4603], ["H", "2a", 0.3742, 0.4966, 0.9928], ["H", "2a", 0.3862, 0.0372, 0.0413], ["H", "2a", 0.408, 0.973, 0.836], ["H", "2a", 0.425, 0.791, -0.0222], ["H", "2a", 0.462, 0.3156, 0.8026], ["H", "2a", 0.481, 0.2746, 0.3402], ["H", "2a", 0.4998, 0.5964, 0.1248], ["H", "2a", 0.4963, 0.1719, 0.4952]], "relaxed_in": "r²SCAN+rVV10", "starting_structure": "a measured one from the Crystallography Open Database"}, "values": {"electron_mass_mₑ": 0.53, "electron_masses_by_direction_mₑ": {"at 5° from [101]": 0.51, "along b": 0.53, "at 2° from [10−1]": 0.54}, "electron_density_of_states_mass_mₑ": 0.52, "effective_density_of_conduction_states_at_300_K_per_cm3": 9.5e+18, "conduction_bottom_at": "Γ", "distance_to_the_next_conduction_band_eV": 0.89, "hole_mass_mₑ": 13, "hole_masses_by_direction_mₑ": {"along b": 7.0, "along c": 12, "normal to the bc plane": "over 50"}, "hole_density_of_states_mass_mₑ": 11, "effective_density_of_valence_states_at_300_K_per_cm3": 9e+20, "valence_top_at": "Γ", "distance_to_the_next_valence_band_eV": 0.0}, "ground_state": {"method": "r²SCAN+rVV10", "program": "dft", "energy_above_hull_meV_per_atom": 14, "magnetic_order": "none"}, "notes_on_the_results": {"notes": ["Holes, whose edge lies at Γ: 6.95 mₑ along b, 11.5 along c and 230 normal to the bc plane, with a harmonic mean of 12.7. Their density-of-states mass, with all bands and valleys, is 10.8 mₑ. At the edge's own wavevector, the next band lies 0.10 eV lower. Among the states within 0.1 eV of the edge, that vertical distance falls to zero.", "A check of the slopes at some points suggests that the interpolation makes the holes about 9% too light."], "on_the_method": {"known_error": "We have no test on crystals of molecules or on bands as narrow as its holes', whose masses depend strongly on the functional, and whose real carriers often hop as small polarons."}}, "run_times": {"this_property": ["r²SCAN+rVV10 single point with band energies, 7 runs (66 atoms, 18 k-points): from 6 s (bands at 1 k-point) to 4.4 min (bands at 320 k-points) on 16 vCPUs, summing to 11 min.", "BoltzTraP2, band interpolation and Boltzmann transport (66 atoms, 6 bands, 334 irreducible k-points): 8 s on 4 vCPUs (AMD EPYC).", "Together these used 2.8 vCPU-hours."]}}